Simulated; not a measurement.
{"formula": "Y4ScMg", "space_group": "P4/mmm", "property": "optical response and colour of a metal", "method": {"name": "r²SCAN", "program": "dft", "known_error": "In our tests on 21 metals, its reflectance near 633 nm missed the measured one by 4 percentage points in the median, but by 19 to 28 in copper, TiN and AuAl₂, and in an earlier test by 38 in VN."}, "notes": ["The spectrum is that of independent particles, without local fields or spin–orbit coupling. The free electrons' damping isn't calculated, but taken as 0.1 eV. The transitions between bands are smeared by 0.1 eV, and their lifetimes, which would smooth peaks and dips, are left out.", "A reflectance is a flat surface's at normal incidence, and the colour is that of its mirror reflection in daylight. They and ε are means over polarisations. The film is free-standing and has that mean ε, and the sunlight is AM1.5G. The sphere is far smaller than the wavelength, and a value for a range is a mean over photon energy. The dip is the lowest clear local minimum from 390 to 750 nm, and its place is only rough.", "These are the figures of the magnetic order that is given, and can change much with that order. The plasma energy and colour can be far off if the moments are false.", "The lowest plasmon is taken as the first energy at which ε₁ rises through zero with an ε₂ under 2, or under 5 if that zero is sharp. The strongest peak of energy loss can lie far higher. Over 8 eV ε₁ often grazes zero, so the plasmon can be many eV wide, and another zero could have counted. Its energy hasn't been tested against measurement.", "The remaining notes are on the crystal's structure and ground state.", "r²SCAN can give a metal moments that are too large, or that the real one lacks, and can choose the wrong order."], "structure": {"cell": {"a": 3.668, "c": 13.536}, "sites": [["Y", "2g", 0, 0, 0.3453], ["Y", "2h", 0.5, 0.5, 0.1666], ["Sc", "1a", 0, 0, 0], ["Mg", "1d", 0.5, 0.5, 0.5]], "relaxed_in": "r²SCAN", "starting_structure": "a calculated one from the Alexandria database"}, "values": {"unscreened_plasma_energy_of_free_electrons_eV": 2.53, "least_unscreened_plasma_energy_over_polarisations_eV": 1.54, "polarisation_of_plasmon_and_onset": "across c", "lowest_plasmon_eV": 11.98, "interband_onset_eV": null, "reflectance_percent": {"450 nm": 54, "550 nm": 49, "633 nm": 51, "650 nm": 50}, "permittivity_at_633_nm": {"ε1": -0.39, "ε2": 16}, "dip_in_reflectance": {"wavelength_nm": 540, "reflectance_percent": 49}, "interband_ε2": {"0.5 eV": 41, "0.75 eV": 30, "1 eV": 32, "1.25 eV": 24, "1.5 eV": 17, "2 eV": 16, "3 eV": 8.8, "5 eV": 4.4}, "plasmonic_quality_−ε1/ε2_at_633_nm": 0.02, "colour_CIELAB": {"L*": 76, "a*": 2, "b*": -3, "C*": 3}, "sunlight_absorbed_by_an_opaque_piece_percent": 46, "daylight_through_a_10_nm_film_percent": 30, "width_of_hyperbolic_range_eV": 0.0, "absorption_of_a_small_sphere_in_water_um2_per_um3": {"400 to 700 nm": 21, "700 to 1350 nm": 6.9}, "mean_interband_ε2_from_800_to_2500_nm": 28}, "ground_state": {"method": "r²SCAN", "program": "dft", "energy_above_hull_meV_per_atom": 45, "magnetic_order": "ferrimagnetic"}, "notes_on_the_results": {"notes": ["The free electrons' plasma energy is 2.53 eV (2.9 across c and 1.5 along c). The plasmon is given for light polarised across c, where the crystal conducts best. That polarisation's ε₁ first rises through zero at 0.86 eV, but with an ε₂ of 28 that is too damped to count as a plasmon. The lowest zero that is sharp, or has little loss, is the plasmon at 11.98 eV.", "Up to 8 eV, the mean ε₂ of the transitions between bands has a local peak of 3.7 at 6.9 eV. For light polarised across c, the ε₂ of the transitions between bands is already over 1 at 0.3 eV, the lowest energy that is looked at, so no onset is given. A clear window, in which it stays under 1 just above the plasmon, is looked for only where the plasmon lies under 5 eV.", "At 633 nm, by axis, ε is −0.81 + 15i across c and 0.46 + 18i along c.", "The absorption of a small sphere of it in water has no strong, clear peak between 0.5 and 5 eV, but rises to 114 μm² per μm³ by 5 eV. The sphere's plasmon needs ε₁ near −3.5 and a small ε₂.", "From 0.3 eV, the lowest energy that is looked at, to 0.85 eV, ε₁ is negative for one polarisation and positive for another, and that is the widest of several such stretches. But to count as hyperbolic it has to be larger in size than ε₂ in both, and no such range is 0.05 eV wide. Within that stretch it comes nearest at 0.41 eV, where ε is −45 + 65i across c and 23 + 48i along c."]}, "run_times": {"this_property": ["r²SCAN single point with independent-particle optics (6 atoms, 484 k-points, 242-point k-mesh for the optics, 110 bands, k·p interpolation between the k-points, spin-polarised): 2.0 min on 4 vCPUs (AMD EPYC)."]}}